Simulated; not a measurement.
{"formula": "GaGeTe", "space_group": "R-3m", "property": "point defect", "of": {"defect": "As on Te's site"}, "method": {"name": "HSE06 supercell at one k-point, with the atoms held where r²SCAN+rVV10 left them after a search in PBEsol, and corrected for its size", "program": "VASP 6.6.1, with our DFT code for the band gap and the permittivities, and pydefect 0.10.1 for the correction", "known_error": "Only two deep acceptors' levels were checked, which were 0.06 and 0.13 eV deeper than measured."}, "notes": ["Charges from +1 to −1 were calculated, in a supercell of 48 atoms whose images lie 10.7 Å apart. There, at one mean-value k-point, away from Γ, VASP relaxed seven defect structures with PBEsol, and then, with r²SCAN+rVV10, the best at each charge that the defect held. A relaxation stops, often at its first step in the second functional, once it is predicted to gain under 4 meV more in the first or 8 meV in the second, and that gain is counted. One that runs out of steps may have up to 50 meV left. The size correction (after Kumagai and Oba) uses a static permittivity of 8.3 to 12.7 by axis, from our DFT code's perturbation theory with r²SCAN. That functional gives this crystal a direct gap of only 0.55 eV, so the permittivity is a rough one, from a coarse k-mesh that avoids the points of high symmetry.", "Only the nearest neighbours are listed, so longer bonds may be left out.", "A shallow level's depth isn't the hybrid's own, since the model takes its mass and permittivity from the study in r²SCAN.", "The remaining notes are on the crystal's structure and ground state.", "Without spin–orbit coupling, a narrow gap in r²SCAN+rVV10 of a compound of Sb, Te, Hg or Tl can be too wide as well as too narrow."], "caution": "Some of these results are doubtful; see the notes after them.", "values": {"host_band_gap_eV": 0.9, "stable_charges": [0, -1], "transition_levels": [{"charges": "0/-1", "above_valence_band_eV": 0.03, "below_conduction_band_eV": 0.87, "kind": "shallow acceptor"}]}, "structure": {"cell": {"a": 4.05, "c": 35.078}, "sites": [["Ga", "6c", 0, 0, 0.2472], ["Ge", "6c", 0, 0, 0.178], ["Te", "6c", 0, 0, 0.3835]], "relaxed_in": "r²SCAN+rVV10", "starting_structure": "a calculated one from the Materials Project"}, "ground_state": {"method": "r²SCAN+rVV10", "program": "our DFT code", "energy_above_hull_meV_per_atom": 0, "magnetic_order": "none"}, "notes_on_the_results": {"notes": ["VASP then ran HSE06 on two of the defect's structures and on the perfect cell, with the atoms held. Those are the states that were stable in r²SCAN or might become so, and the hybrid hasn't tested any other charge. The valence-band top is the perfect cell's highest level, moved by r²SCAN's step from its k-point to the true top, and the gap of 0.9 eV is HSE06's by our DFT code. These values leave out spin–orbit coupling, which narrows the ground state's gap by 0.07 eV.", "As the Fermi level rises through the gap, the defect's charge goes from 0 to −1. (0/−1) is shallow: no deeper state of its hole was found, and a hydrogen-like model with a calculated band mass of 0.22 free-electron masses binds it by roughly 0.025 eV. No positive state was found to be stable in the gap.", "Counting from the valence-band top, the study from r²SCAN+rVV10's energies, in the same gap, has (0/−1) shallow, about 0.025 eV from the valence-band top by a hydrogen-like model.", "At a charge of −1, it has 3 Ga at 2.44 Å, where Te had 3 Ga at 2.66 Å.", "In HSE06 some of the charge is in a band at a charge of 0, so that state is left out.", "These further numbers aren't settled. A state at a charge of 0 isn't counted, since some of the charge is in a band. If it is counted, then by HSE06's own states, at 0 and −1, (0/−1) lies 0.19 eV inside the valence band. The energy of so spread a hole depends on the cell. At its one k-point, the perfect crystal's highest filled level lies 0.56 eV below the valence-band top, and the hole gains up to 0.10 eV by exchange with itself."]}, "run_times": {"this_property": ["Our DFT code, r²SCAN single point, 2 runs (6 atoms): 6 s (64 k-points) and 7 s (338 k-points) on 4 vCPUs (AMD EPYC).", "Our DFT code, r²SCAN single point with band energies, 3 runs (6 atoms): from 7 s (98 k-points, bands at 4 k-points) to 13 s (169 k-points, bands at 88 k-points) on 4 vCPUs (AMD EPYC), summing to 29 s.", "Our DFT code, HSE06 single point with band energies (6 atoms, 100 k-points, bands at 2 k-points): 15 min on 16 vCPUs (AMD EPYC).", "Our DFT code, r²SCAN DFPT permittivity and Born charges with their ground state (6 atoms, 64 k-points): 5.6 min on 4 vCPUs (AMD EPYC).", "Our DFT code, r²SCAN DFPT Γ-point phonons with their ground state (6 atoms, 64 k-points): 9.0 min on 4 vCPUs (AMD EPYC).", "pydefect, finite-size charge corrections, 7 runs: 2 s each on 4 vCPUs (AMD EPYC), summing to 14 s.", "Its runs, timed or not, include those on the perfect crystal, and the semilocal search for the defect's structures."]}}